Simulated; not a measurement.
{"formula": "Pd2Pt5Ag", "space_group": "Pbam", "property": "orbital make-up of the electronic states", "method": {"name": "r²SCAN, with Löwdin's projections of the states", "program": "our DFT code", "known_error": "In our tests on 61 crystals, our DFT code and VASP agreed within 0.05 eV on a centre and 1 point on a share nine times in ten, but another choice of orbitals often changes a share by 10 to 60% of itself, and typically moves a centre by 0.1 eV, or by 0.3 for an early metal's d and 0.7 for a metal's p."}, "notes": ["Our DFT code projects the states on free atoms' orbitals, made orthogonal by Löwdin's method, and our own script averages over energy, so counts and shares are approximate.", "A shell's centre is the mean energy of the middle 80% of its filled states, over all its element's atoms, and its marks are the means around their 10% and 90% points. Its count includes its share of the bonds, so a formally empty shell has one too.", "Energies are from the Fermi level, and states are counted down to −12 eV. A shell may have gaps between its marks, so its centre is a mean and needn't be a level. Weight in a distant band can pull a mark far out, and the centre too.", "Densities of states are of both spins, and are converged to about 5%, except beside narrow peaks and in dips. Those at the Fermi level are averaged over about 0.1 eV, so beside a steep edge they take in its tail.", "The rest of the states lies in shells that aren't named, such as most elements' outer s, or in no orbital, as between the atoms. Most metals' empty p shells aren't projected on, so their neighbours' counts and shares take in part of that weight.", "These states are calculated without spin–orbit coupling, which would split Pt 5d."], "structure": {"cell": {"a": 5.584, "b": 11.26, "c": 3.912}, "sites": [["Pd", "4g", 0.2436, 0.3774, 0], ["Pt", "2b", 0, 0, 0.5], ["Pt", "4g", 0.236, 0.1302, 0], ["Pt", "4h", 0.013, 0.7488, 0.5], ["Ag", "2d", 0, 0.5, 0.5]], "relaxed_in": "r²SCAN", "starting_structure": "a calculated one from the Alexandria database"}, "values": {"filled_shells": {"Pd 4d": {"electrons_per_atom": 9.2, "centre_eV": -2.71, "lower_mark_eV": -5.3, "upper_mark_eV": -0.6}, "Pt 5d": {"electrons_per_atom": 9.0, "centre_eV": -3.06, "lower_mark_eV": -5.6, "upper_mark_eV": -0.5}, "Ag 4d": {"electrons_per_atom": 9.8, "centre_eV": -4.32, "lower_mark_eV": -5.8, "upper_mark_eV": -1.8}}, "states_at_the_fermi_level_per_eV_per_atom": 1.5, "mean_states_per_eV_per_atom_in_ranges_from_the_fermi_level": {"−1.5 to 0 eV": 1.44, "−0.3 to 0 eV": 1.67, "0 to 0.3 eV": 1.08, "0 to 1.5 eV": 0.48}, "shares_at_the_fermi_level_percent": {"Pt 5d": 67, "Pd 4d": 26, "Ag 4d": 2, "the rest": 6}, "states_at_the_fermi_level_per_eV_per_atom_of_its_element": {"Pd 4d": 1.54, "Pt 5d": 1.61, "Ag 4d": 0.2}}, "ground_state": {"method": "r²SCAN", "program": "our DFT code", "energy_above_hull_meV_per_atom": 33, "magnetic_order": "none"}, "notes_on_the_results": {"notes": ["Within 1.5 eV of the Fermi level the density of states, per eV and atom and averaged over about 0.1 eV, is highest (1.72) at −0.25 eV. Within 1.5 eV of the Fermi level it is lowest (0.24) at +0.85 eV."]}, "run_times": {"this_property": ["Our DFT code, r²SCAN single point with density of states (16 atoms, 252 k-points, 1,224-point k-mesh for the density of states): 2.1 min on 16 vCPUs (Intel Xeon)."]}}